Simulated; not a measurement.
{"formula": "W3Se4S2", "space_group": "P-6m2", "property": "point defect", "of": {"defect": "F on S's site"}, "method": {"name": "r²SCAN+rVV10 supercell at one k-point, searched from several starting structures in PBEsol, corrected for its size, and set against HSE06's band edges", "program": "VASP 6.6.1, with our DFT code for the band edges and the permittivity, and pydefect 0.10.1 for the correction"}, "notes": ["Charges from +1 to −1 were calculated, in a supercell of 81 atoms whose images lie 9.8 Å apart. There, at one mean-value k-point, away from Γ, VASP relaxed eight defect structures with PBEsol, and then, with r²SCAN+rVV10, the best at each charge that the defect held. A relaxation stops, often at its first step in the second functional, once it is predicted to gain under 4 meV more in the first or 8 meV in the second, and that gain is counted. One that runs out of steps may have up to 50 meV left. The size correction (after Kumagai and Oba) uses a static permittivity of 5.3 to 13.9 by axis.", "F₂ is taken as no richer than at 1000 K and 1 bar, and all else is at 0 K.", "Only the nearest neighbours are listed, so longer bonds may be left out.", "The remaining notes are on the crystal's structure and ground state.", "With spin–orbit coupling a gap in r²SCAN+rVV10 is usually too narrow, so it needn't be nearer the real one than the gap without."], "caution": "Some of these results are doubtful; see the notes after them.", "structure": {"cell": {"a": 3.253, "c": 20.001}, "sites": [["W", "1a", 0, 0, 0], ["W", "2h", "1/3", "2/3", 0.3197], ["Se", "2g", 0, 0, 0.2356], ["Se", "2g", 0, 0, 0.4038], ["S", "2h", "1/3", "2/3", 0.0768]], "relaxed_in": "r²SCAN+rVV10", "starting_structure": "a calculated one from the Alexandria database"}, "values": {"host_band_gap_eV": 1.07, "stable_charges": [1, 0], "transition_levels": [{"charges": "+1/0", "above_valence_band_eV": 0.36, "below_conduction_band_eV": 0.72}], "formation_energy_with_fermi_level_at_valence_band_top_eV": {"+1": 1.51, "0": 1.87, "-1": 3.06}, "formation_energy_with_fermi_level_in_mid_gap_eV": 1.87, "growth_for_these_energies": {"favours_the_defect": "most", "chemical_potentials_from_elements_at_0_K_eV": {"F": -3.39, "S": -1.38}, "in_equilibrium_with": ["the phases into which the crystal would decompose, in its place", "elemental W", "solid WS₂ from the Materials Project", "solid WF₆ from the Materials Project"]}, "unpaired_electrons": {"+1": 0, "0": 1}, "capture_of_a_carrier": {"charge_before": 1, "captures": "electron", "zero_phonon_line_eV": 0.72, "relaxation_energy_eV": 0.45, "mean_phonon_energy_meV": 14, "huang_rhys_factor": 33.1, "classical_barrier_to_nonradiative_capture_eV": 0.04, "emission_peak_if_radiative_eV": null, "emission_width_at_300_K_eV": null}}, "ground_state": {"method": "r²SCAN+rVV10", "program": "our DFT code", "energy_above_hull_meV_per_atom": 21, "magnetic_order": "none"}, "notes_on_the_results": {"notes": ["The perfect crystal gains by a distortion that a defect or a carrier set off in another calculation, so it is probably unstable at 0 K, and these numbers are for the undistorted form.", "Aligned by the mean electrostatic potential, HSE06's valence-band top lies 0.21 eV below r²SCAN+rVV10's, and its conduction-band bottom 0.10 eV above r²SCAN+rVV10's, whose gap is 0.77 eV with the supercell's settings. These values leave out spin–orbit coupling, which narrows the ground state's gap by 0.14 eV. Unless it is said below, a deep level stays put while those edges move, so its depth changes by that edge's shift.", "No negative state was found to be stable in the gap (though the crossing (0/−1) lies only 0.12 eV inside the conduction band).", "At a charge of +1, it has 3 W at 2.26 Å and 1 S at 2.74 Å, where S had 3 W at 2.43 Å, and lies 0.3 Å off the site. At a charge of 0, with one unpaired electron and 76% of the atoms' spin on one W, it has 2 W at 2.16 Å, where S had 3 W at 2.43 Å (of which 1 W is now 2.85 Å away), and lies 0.5 Å off the site.", "These energies put the crystal 21 meV per atom above its competing phases of other formulas, which is within the functional's error, so it is taken as level with them, which narrows the chemical potentials' range or fixes them.", "At a charge of +1 the defect can capture an electron from the conduction-band bottom, which frees 0.72 eV. The atoms then move, by 3.4 amu^½ Å in mass-weighted distance, and give 0.45 eV to phonons, so the emission peaks at 0.27 eV. By the forces that set off that motion, the phonons' mean energy is 14 meV, and so the Huang–Rhys factor is 33. That makes the band 0.18 eV wide at half its height in the cold, and 0.36 eV at 300 K. The two states' parabolas cross 0.04 eV up, which is the classical barrier to capture without light. Any error in HSE06's gap passes into these energies. Stiff modes rule the phonons' mean energy, so the Huang–Rhys factor is a lower bound. By these energies so much of what the capture frees goes to phonons that it would hardly give light, so its peak and width are only for information. In our tests in GaN, this method's emission peaks were 0.15 to 0.9 eV too low.", "Not every starting structure settled in the search for a distortion that traps an electron at a charge of +1, so a lower state at a charge of 0 may have been missed.", "These further numbers aren't settled. At a charge of 0 the search for a trapped electron found one that is bound by 0.50 eV, but its level reached the gap's other edge, where this method can't follow it. The distortion that traps the electron costs 0.19 eV, so that its light would peak at 0.38 eV.", "The remaining notes are on the crystal's structure and ground state.", "At its size, the gap in r²SCAN+rVV10 is typically 20 to 40% too narrow, by our tests, and can be under half the real one."], "on_the_method": {"known_error": "Twenty donors' levels were 0.15 eV from measured ones on average, but the seven deeper than 0.1 eV were 0.4 off and the worst 1.4; formation energies were 0.5 eV off for Schottky and Frenkel pairs, nearly all in halides, and a like calculation of neutral oxygen vacancies was 0.8 eV off."}}, "run_times": {"this_property": ["Our DFT code, r²SCAN single point, 2 runs (9 atoms): 12 s (98 k-points) and 19 s (288 k-points) on 4 vCPUs (AMD EPYC).", "Our DFT code, r²SCAN single point with band energies, 3 runs (9 atoms, 200 k-points): from 18 s (bands at 6 k-points) to 24 s (bands at 79 k-points) on 4 vCPUs (AMD EPYC), summing to 65 s.", "Our DFT code, HSE06 single point with band energies (9 atoms, 128 k-points, bands at 3 k-points): 1.8 min on 16 vCPUs (Intel Xeon).", "Our DFT code, HSE06 single point (9 atoms, 128 k-points): 55 s on 16 vCPUs (Intel Xeon).", "Our DFT code, r²SCAN single point with band energies (9 atoms, 162 k-points, bands at 4 k-points): 13 s on 4 vCPUs (Intel Xeon).", "Our DFT code, r²SCAN DFPT Γ-point phonons, permittivity and Born charges with their ground state (9 atoms, 200 k-points, further k-points of its own for the field's response): 65 s on 16 vCPUs (Intel Xeon).", "pydefect, finite-size charge corrections, 14 runs: 2 to 9 s each on 4 vCPUs, summing to 53 s.", "Its runs, timed or not, include those on the perfect crystal, and any on an element, but not those behind its hull of competing phases."]}}